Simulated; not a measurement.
{"formula": "Hf4FeP", "space_group": "P4/mcc", "property": "magnetic ordering temperature, exchange couplings and magnons", "method": {"name": "r²SCAN linear response, with a classical Monte Carlo", "program": "The DFT code and UppASD 6.0.2"}, "notes": ["The spins are turned slightly, with all the electrons free to relax, and the energy is mapped on E = −Σ J e·e over pairs of unit vectors, so a positive J favours parallel spins.", "The Curie–Weiss temperature is much rougher than an ordering temperature, and can have the wrong sign where couplings compete.", "A coupling's neighbours are the number of such pairs that an atom of its first site has, on average.", "The values leave out spin–orbit coupling.", "The remaining notes are on the crystal's structure and ground state.", "r²SCAN puts the magnetic metals Cr, Fe and Co too low in energy beside many of their compounds, so one that has been made can seem unstable, most of all where that element is among its competing phases.", "r²SCAN can give a metal moments that are too large, or that the real one lacks, and can choose the wrong order."], "caution": "Some of these results are doubtful; see the notes after them.", "structure": {"cell": {"a": 6.405, "c": 5.277}, "sites": [["Hf", "8m", 0.1599, 0.3358, 0], ["Fe", "2a", 0, 0, 0.25], ["P", "2c", 0.5, 0.5, 0.25]], "relaxed_in": "r²SCAN", "starting_structure": "a calculated one from the Materials Project"}, "values": {"curie_temperature_K": 323, "mean_field_temperature_K": 536, "curie_weiss_temperature_K": 536, "model_keeps_the_order": true, "magnon_bandwidth_meV": 299, "mean_spins_by_hirshfeld_partitioning_μB": {"Fe": 1.78}, "chief_couplings": [{"pair": "Fe–Fe", "distance_Å": 2.64, "neighbours": 2, "J_meV": 50.2}, {"pair": "Fe–Fe", "distance_Å": 5.28, "neighbours": 2, "J_meV": 5.5}, {"pair": "Fe–Fe", "distance_Å": 6.41, "neighbours": 4, "J_meV": -9.0}, {"pair": "Fe–Fe", "distance_Å": 6.93, "neighbours": 8, "J_meV": 3.6}, {"pair": "Fe–Fe", "distance_Å": 8.3, "neighbours": 8, "J_meV": 3.0}]}, "ground_state": {"method": "r²SCAN", "program": "dft", "energy_above_hull_meV_per_atom": 120, "magnetic_order": "ferromagnetic"}, "notes_on_the_results": {"notes": ["In this calculation it is a metal. The moment on Hf (0.22 μB) counts as induced, and not as a spin. Induced moments are by Hirshfeld's partitioning. The spins of Fe are given the atoms' own moments, by Hirshfeld's partitioning, since the DFT code's figure for the moment that turns with each is much smaller, or of the other sign. The magnons depend on that choice, and are rough.", "All of one atom's couplings add up to: Fe +139 meV. The model fades them out between 12 and 24 Å, and each sum is of the faded ones, though the chief couplings are given whole.", "In the model this order is stable against every small turn, so no spiral, canting or other order lies lower.", "The magnons are from linear spin-wave theory without anisotropy, and the stiffness D of ħω = Dq² is 1440 meV Å², the geometric mean of three principal values that run from 1200 to 2300. That is an exchange stiffness A of 4.7 pJ/m. The stiffness is for the crystal's own net moment, which is 0.50 times the sum of the model's spins. With the two so far apart, neither stiffness is given as a value. The higher magnons would be broadened by the electrons' spin flips.", "The response is on a k-mesh of 432 points, with a smearing of 0.1 eV.", "A metal's distant couplings converge slowly. In our test on 142 metals of up to 16 atoms, by the force theorem, a k-mesh 1.5 times as fine, with the couplings faded out by 36 Å, changed the mean-field temperature by a median 1%. It changed those stiffnesses and magnon speeds that we would give as values by a median 3%, and one in ten by over 14%, and it reversed the order's stability against small turns in 9 of the metals."]}, "run_times": {"this_property": ["r²SCAN single point (12 atoms, 72 k-points, spin-polarised, light settings): 17 s on 4 vCPUs (AMD EPYC).", "r²SCAN single point with exchange couplings (12 atoms, 432 k-points, spin-polarised): 5.0 min on 16 vCPUs (Intel Xeon).", "UppASD, classical Heisenberg Monte Carlo temperature scan with the model's ground state and spin waves (2 spins and 534 couplings per cell, supercells of some thousands of spins): 4.5 min on 2 vCPUs (AMD EPYC).", "Together these used 90 vCPU-minutes."]}}